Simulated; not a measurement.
{"formula": "BaCo2P2", "space_group": "I4/mmm", "property": "orbital make-up of the electronic states", "method": {"name": "r²SCAN, with Löwdin's projections of the states", "program": "our DFT code", "known_error": "In our tests on 61 crystals, our DFT code and VASP agreed within 0.05 eV on a centre and 1 point on a share nine times in ten, but another choice of orbitals often changes a share by 10 to 60% of itself, and typically moves a centre by 0.1 eV, or by 0.3 for an early metal's d and 0.7 for a metal's p."}, "notes": ["Our DFT code projects the states on free atoms' orbitals, made orthogonal by Löwdin's method, and our own script averages over energy, so counts and shares are approximate.", "A shell's centre is the mean energy of the middle 80% of its filled states, over all its element's atoms, and its marks are the means around their 10% and 90% points. Its count includes its share of the bonds, so a formally empty shell has one too.", "Energies are from the Fermi level, and states are counted down to −12 eV, or −17 for Ba 5p and P 3p. A shell may have gaps between its marks, so its centre is a mean and needn't be a level. Weight in a distant band can pull a mark far out, and the centre too.", "Densities of states are of both spins, and are converged to about 5%, except beside narrow peaks and in dips. Those at the Fermi level are averaged over about 0.1 eV, so beside a steep edge they take in its tail.", "The rest of the states lies in shells that aren't named, such as most elements' outer s, or in no orbital, as between the atoms. Most metals' empty p shells aren't projected on, so their neighbours' counts and shares take in part of that weight.", "The empty d shell of Ba is projected on for the shares, and not for the counts.", "The d shell of Ba is wide enough to take in part of the neighbours' states, so its weight at the Fermi level can be too high.", "These states are calculated without spin–orbit coupling, which would split Ba 5p.", "The remaining notes are on the crystal's structure and ground state.", "r²SCAN can give a metal moments that are too large, or that the real one lacks, and can choose the wrong order."], "caution": "The crystal's structure or ground state is in some doubt; see the notes after the results.", "structure": {"cell": {"a": 3.807, "c": 12.325}, "sites": [["Ba", "2a", 0, 0, 0], ["Co", "4d", 0, 0.5, 0.25], ["P", "4e", 0, 0, 0.3387]], "relaxed_in": "r²SCAN", "starting_structure": "a calculated one, made by putting other elements into a structure from the Materials Project or the Crystallography Open Database and relaxing it with the learned potential PET-OMat"}, "values": {"filled_shells": {"Ba 5p": {"electrons_per_atom": 6.0, "centre_eV": -13.99, "lower_mark_eV": -14.6, "upper_mark_eV": -12.7}, "Co 3d": {"electrons_per_atom": 8.0, "centre_eV": -2.32, "lower_mark_eV": -4.6, "upper_mark_eV": -0.8}, "P 3p": {"electrons_per_atom": 4.0, "centre_eV": -4.27, "lower_mark_eV": -6.0, "upper_mark_eV": -1.7}}, "states_at_the_fermi_level_per_eV_per_atom": 0.48, "mean_states_per_eV_per_atom_in_ranges_from_the_fermi_level": {"−1.5 to 0 eV": 0.79, "−0.3 to 0 eV": 0.46, "0 to 0.3 eV": 0.55, "0 to 1.5 eV": 0.64}, "shares_at_the_fermi_level_percent": {"Co 3d": 49, "P 3p": 26, "Ba 5d": 15, "the rest": 10}, "states_at_the_fermi_level_per_eV_per_atom_of_its_element": {"Ba 5d": 0.36, "Co 3d": 0.59, "P 3p": 0.31}}, "ground_state": {"method": "r²SCAN", "program": "our DFT code", "energy_above_hull_meV_per_atom": 0, "magnetic_order": "ferromagnetic", "kind_of_order_is_decided_in_this_method": false}, "notes_on_the_results": {"notes": ["Within 1.5 eV of the Fermi level the density of states, per eV and atom and averaged over about 0.1 eV, is highest (1.66) at the lower end of that range. Within 1.5 eV of the Fermi level it is lowest (0.43) at the upper end of that range.", "The remaining notes are on the crystal's structure and ground state.", "The magnetic order is undecided, since the lowest states are too close to rank with confidence."]}, "run_times": {"this_property": ["Our DFT code, r²SCAN single point with density of states, 2 runs (5 atoms, 10×10×10 k-mesh, 18×18×18 k-mesh for the density of states, spin-polarised): 26 to 27 s each on 16 vCPUs (AMD EPYC).", "Of these, the runs added for the analysis of the shells (methods run: r²SCAN) used 6.9 vCPU-minutes.", "Of these, the runs added for the analysis of the Fermi level (methods run: r²SCAN) used 7.2 vCPU-minutes.", "A calculation may also rest on runs that weren't added for it."]}}